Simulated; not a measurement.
{"formula": "Bi2SbS4Br", "space_group": "C2/m", "property": "relaxed structure and formation energy", "method": {"name": "r²SCAN+rVV10", "program": "dft"}, "notes": ["The hull is built from a list of measured and predicted phases of these elements, in the same method. Most of those were relaxed by a learned potential and then loosely by DFT, which in a few left the potential's cell as it was.", "Without spin–orbit coupling, which lowers free atoms of Tl, Pb, Bi and Po, the cohesive energy is too high.", "A label such as S1 counts that element's sites, in the structure's order.", "Our list of phases has no other structure of this formula, so none was compared.", "Without spin–orbit coupling, the gap in r²SCAN+rVV10 of a compound of Pb, Bi or Po can be far wider than the real one, as it is in PbTe and Bi₂Te₃.", "With spin–orbit coupling a gap in r²SCAN+rVV10 is usually too narrow, so it needn't be nearer the real one than the gap without."], "caution": "Some of these results are doubtful; see the notes after them.", "values": {"formation_energy_eV_per_atom": -0.458, "energy_above_hull_meV_per_atom": 29, "cohesive_energy_eV_per_atom": 3.17, "band_gap_eV": 0.33, "gap_is_direct": false, "least_direct_gap_eV": 0.79, "density_g_per_cm3": 6.32, "volume_Å3_per_atom": 24.56, "magnetic_order": "none", "formation_energy_with_spin_orbit_eV_per_atom": -0.375, "band_gap_with_spin_orbit_eV": 0.0, "states_at_fermi_level_with_spin_orbit_per_eV_per_atom": null, "dimensions_of_bonding": 3, "is_polar": false, "nearest_neighbours_Å": {"Bi–S": 2.7, "Sb–S": 2.73, "Bi–Br": 3.25}, "neighbours": {"Bi": "6 S (2 at 2.70, 1 at 2.75 and 3 at 3.15 Å) and 2 Br at 3.25 Å", "Sb": "6 S (2 at 2.73 and 4 at 2.75 Å) [SbS₆ octahedron, angles 84 to 96°]", "S1": "3 Bi (2 at 2.70 and 1 at 3.15 Å) and 1 Sb at 2.73 Å", "S2": "2 Sb at 2.75 Å and 3 Bi (1 at 2.75 and 2 at 3.15 Å)", "Br": "4 Bi at 3.25 Å"}, "shortest_distances_of_other_pairs_Å": {"Bi–Bi": 3.98, "Sb–Sb": 3.98}, "lowest_mixture_of_other_formulas": [{"formula": "BiSBr", "space_group": "Pnma", "share_of_atoms": 0.375, "formation_energy_eV_per_atom": -0.655, "structure_is_from": "the Materials Project"}, {"formula": "Bi2S3", "space_group": "Pnma", "share_of_atoms": 0.312, "formation_energy_eV_per_atom": -0.454, "structure_is_from": "the Materials Project"}, {"formula": "Sb2S3", "space_group": "Pnma", "share_of_atoms": 0.312, "formation_energy_eV_per_atom": -0.319, "structure_is_from": "the Materials Project"}], "energy_above_that_mixture_meV_per_atom": 29}, "structure": {"cell": {"a": 12.74, "b": 3.976, "c": 8.444, "beta": 113.22}, "sites": [["Bi", "4i", 0.2082, 0, 0.7216], ["Sb", "2a", 0, 0, 0], ["S", "4i", 0.1648, 0, 0.3273], ["S", "4i", 0.369, 0, 0.0551], ["Br", "2d", 0, 0.5, 0.5]], "relaxed_in": "r²SCAN+rVV10", "before_relaxation": {"source": "a calculated one, made by putting other elements into a structure from the Materials Project or the Crystallography Open Database and relaxing it with the learned potential PET-OMat", "space_group": "C2/m", "cell": {"a": 13.034, "b": 3.948, "c": 9.456, "beta": 117.33}, "sites": [["Bi", "4i", 0.2039, 0, 0.7508], ["Sb", "2a", 0, 0, 0], ["S", "4i", 0.1793, 0, 0.3052], ["S", "4i", 0.3762, 0, 0.0601], ["Br", "2d", 0, 0.5, 0.5]]}}, "notes_on_the_results": {"notes": ["DFT reaches this structure both by itself and after a learned potential has taken the relaxation's first steps. No distortion of lower symmetry was looked for, except any that an order of spins or orbitals brings, so the crystal may be unstable against one.", "The values with spin–orbit coupling rest on a further run, with no atom moved. All the others leave it out. In our tests on four compounds of Pb, formation energies lay 0.12 eV per atom below measured enthalpies on average without the coupling, and 0.03 below with it. Its states at the Fermi level have no value with spin–orbit coupling, since the mesh of k-points doesn't resolve so few.", "With a gap as narrow as this crystal's, r²SCAN+rVV10 can put the wrong valley lowest, as it does in Ge.", "Through its 6 S and 2 Br, Bi shares faces with 2 Bi, edges with 5 Bi and 3 Sb, and corners with 2 Bi and 3 Sb. Through its 6 S, Sb shares edges with 6 Bi and 2 Sb, and corners with 6 Bi.", "The strongest bonds, judged by their lengths, form a three-dimensional network, which would be layers without the Bi–S bonds of 3.15 Å or more.", "The formation energy is relative to rhombohedral Bi, rhombohedral Sb, orthorhombic S₈ and solid Br₂.", "No moments survive from a start with parallel spins.", "The band gap is indirect, from a point near k = (0.02, 0.26, −0.49) to the zone-boundary point k = (1, 0, −0.5). The least direct gap lies at the zone-boundary point k = (1, 0, −0.5). Here k is in the reciprocal axes of the conventional cell.", "With spin–orbit coupling it has no gap, as the valence and conduction bands touch."], "on_the_method": {"known_error": "On compounds with a large volume per atom in our tests, it missed measured formation enthalpies by 0.06 eV per atom and volumes by 1.7% on average. Its competing phases and elements may have used any of our builds. Put on one zero, their energies agreed within 0.13 meV per atom in nine of ten, but about one magnetic run in fifty ended in another state."}}, "run_times": {"relaxation_and_ground_state": ["The learned potential PET-MAD, first guess at the structure, which DFT may not use (8 atoms): 13 s on 4 vCPUs (AMD EPYC).", "r²SCAN+rVV10 single point, 3 runs (8 atoms): from 4 s (81 k-points) to 17 s (60 k-points, spin-polarised) on 4 vCPUs, summing to 37 s.", "r²SCAN+rVV10 relaxation, 4 runs (8 atoms): from 4 s (60 k-points, 2 steps) to 15 s (108 k-points, 9 steps) on 16 vCPUs (Intel Xeon), summing to 41 s.", "r²SCAN+rVV10 relaxation (8 atoms, 48 k-points, 9 steps): 23 s on 4 vCPUs (Intel Xeon).", "r²SCAN+rVV10 single point with band energies (8 atoms, 120 k-points, bands at 227 k-points): 27 s on 16 vCPUs (Intel Xeon).", "r²SCAN+rVV10 single point with band energies, 2 runs (8 atoms, 120 k-points): 6 s (bands at 15 k-points) and 9 s (bands at 37 k-points) on 4 vCPUs (AMD EPYC).", "r²SCAN+rVV10+SOC single point with band energies (8 atoms, 81 k-points, bands at 11 k-points): 13 s on 16 vCPUs (Intel Xeon).", "r²SCAN+rVV10+SOC single point with density of states (8 atoms, 108 k-points, 864-point k-mesh for the density of states): 82 s on 16 vCPUs (Intel Xeon).", "Together these used 49 vCPU-minutes."]}}